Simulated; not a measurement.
{"formula": "Tl", "space_group": "P6_3/mmc", "property": "the elastic constants, and the bulk, shear and Young's moduli", "method": {"name": "small strains, starting from the crystal as relaxed in r²SCAN+D3", "program": "our DFT code", "run_in": "r²SCAN+D3", "as_run": ["Our DFT code strained the relaxed crystal, in r²SCAN+D3."], "in_general": "The cell is strained slightly along each independent direction, its atoms are relaxed, and the elastic constants are read from the stresses, in the ground state's own method and magnetic order. The moduli are Hill's means for a dense polycrystal at 0 K. They say how a perfect crystal gives at first, and nothing of when it yields or breaks. Our DFT code, VASP or ABINIT gives the forces and stresses, and our own scripts fit the constants to them. Outside our DFT code they also relax the atoms, and they correct VASP's stress for its cutoff."}, "notes": ["Our DFT code strained the relaxed crystal, in r²SCAN+D3."], "structure": {"cell": {"a": 3.501, "c": 5.522}, "sites": [["Tl", "2c", "1/3", "2/3", 0.25]], "relaxed_in": "r²SCAN+D3", "starting_structure": "a measured one from the Crystallography Open Database"}, "values": {"bulk_modulus_in_GPa": 35, "shear_modulus_in_GPa": 6, "Young's_modulus_in_GPa": 18}, "notes_on_the_results": {"notes": ["Elastic constants in GPa (atoms relaxed under strains of about 2%, x along a and y in the plane of a and b): C₁₁ = 40.5, C₁₂ = 33.3, C₁₃ = 29.0, C₃₃ = 57.0, C₄₄ = 8.3.", "A polycrystal, by Hill's mean: bulk modulus 35.4 GPa, shear modulus 6.4 GPa, Young's modulus 18.2 GPa, Poisson's ratio 0.41."]}, "run_times": {"this_calculation": ["Our DFT code, r²SCAN+D3 relaxation in a fixed cell for the elastic constants, 4 runs (2 atoms, 7,935 k-points): from 3 s (1 step) to 46 s (3 steps) on 16 vCPUs (AMD EPYC), summing to 1.7 min."]}}